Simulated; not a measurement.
{"formula": "HfPdSn", "space_group": "F-43m", "property": "relaxed structure and ground state", "method": {"name": "MS2", "program": "VASP 6.6.1", "in_general": "The crystal is relaxed with density functional theory in VASP, a plane-wave PAW code, using MS2, a meta-GGA functional, with spin. DFT starts from a learned potential's guess (PET-MAD or PET-OMat) where that lies near the starting structure, and from the starting structure too where the guess goes far. A few collinear magnetic orders are tried wherever a moment survives, and the relaxation keeps the starting symmetry unless such an order lowers it. All this is at 0 K, for perfectly ordered crystals, without zero-point energy, spin–orbit coupling, a Hubbard U or long-range dispersion forces. VASP gives the energies, forces and stresses, and our own optimiser moves the atoms and the cell, with the stress corrected for the finite cutoff. In our tests, runs on one structure settled in states up to 0.17 eV per atom apart, and volumes were up to 8% too small."}, "values": {"volume_Å3_per_atom": 20.66, "density_g_per_cm3": 10.81, "formation_energy_eV_per_atom": -0.758, "band_gap_eV": 0.39, "least_direct_gap_eV": 1.29, "magnetic_order": "none"}, "structure": {"cell": {"a": 6.282}, "sites": [["Hf", "4a", 0, 0, 0], ["Pd", "4c", 0.25, 0.25, 0.25], ["Sn", "4b", 0.5, 0.5, 0.5]], "relaxed_in": "MS2", "starting_structure": "a measured one from the Crystallography Open Database", "before_relaxation": {"space_group": "F-43m", "cell": {"a": 6.299}, "sites": [["Hf", "4a", 0, 0, 0], ["Pd", "4c", 0.25, 0.25, 0.25], ["Sn", "4b", 0.5, 0.5, 0.5]]}}, "measured": ["Measured at an unlisted temperature: a = 6.299 Å (Marazza et al., Journal of the Less-Common Metals 39, 341, 1975; COD 1527754). The relaxed volume is 0.8% smaller."], "notes_on_the_results": {"notes": ["Relaxed HfPdSn: space group F-43m, 3 atoms in the primitive cell, 20.66 Å³ per atom, 10.81 g/cm³", "Neighbours: Hf has 4 Pd at 2.72 Å and 6 Sn at 3.14 Å. Pd has 4 Hf at 2.72 Å and 4 Sn at 2.72 Å. Sn has 4 Pd at 2.72 Å and 6 Hf at 3.14 Å.", "Formation energy: −0.758 eV per atom, from hcp Hf (space group P6_3/mmc), fcc Pd (space group Fm-3m, ferromagnetic in MS2, unlike the real metal) and white Sn (space group I4_1/amd; MS2 puts this form 43 meV per atom lower than grey Sn).", "Magnetism: no moments survive from a start with parallel spins.", "Band gap (MS2): 0.39 eV, indirect, from Γ to X. The least direct gap is 1.29 eV, at X."]}, "run_times": {"this_calculation": ["VASP, MS2 single point, 3 runs (3 atoms): from 33 s (7×7×7 k-mesh) to 54 s (8×8×8 k-mesh) on 4 vCPUs, summing to 2.1 min.", "The learned potential PET-OMat, finite-difference Hessian to precondition DFT's relaxation (3 atoms): 8 s on 4 vCPUs (AMD EPYC).", "VASP, MS2 relaxation (3 atoms, 6×6×6 k-mesh, 3 steps): 2.4 min on 4 vCPUs (AMD EPYC).", "VASP, MS2 single point with band energies (3 atoms, 7×7×7 k-mesh, bands at 96 k-points): 2.0 min on 4 vCPUs (AMD EPYC).", "Together these used 27 vCPU-minutes."]}}